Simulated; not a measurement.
{"formula": "BaZnP2O7", "space_group": "P-1", "property": "band gap", "method": {"name": "HSE06, without phonons or spin–orbit coupling, but for the values that name the coupling", "program": "dft"}, "values": {"band_gap_eV": 6.51, "gap_type": "direct", "valence_top_at": "Γ", "conduction_bottom_at": "Γ", "least_direct_gap_eV": 6.51, "band_gap_with_spin_orbit_eV": 6.51}, "structure": {"cell": {"a": 5.311, "b": 7.36, "c": 7.595, "alpha": 102.57, "beta": 92.53, "gamma": 94.12}, "sites": [["Ba", "2i", 0.2015, 0.2766, 0.4318], ["Zn", "2i", 0.2006, 0.1119, 0.8947], ["P", "2i", 0.2974, 0.7689, 0.2854], ["P", "2i", 0.2947, 0.6888, 0.8997], ["O", "2i", 0.0678, 0.8856, 0.2974], ["O", "2i", 0.1112, 0.8449, 0.9061], ["O", "2i", 0.2146, 0.522, 0.7532], ["O", "2i", 0.2702, 0.6275, 0.0899], ["O", "2i", 0.2954, 0.6519, 0.4257], ["O", "2i", 0.4315, 0.2313, 0.1034], ["O", "2i", 0.4557, 0.1088, 0.7034]], "relaxed_in": "r²SCAN", "starting_structure": "a measured one from the Crystallography Open Database"}, "ground_state": {"method": "r²SCAN", "program": "dft", "energy_above_hull_meV_per_atom": 0, "band_gap_eV": 5.26, "magnetic_order": "none"}, "notes_on_the_results": {"notes": ["Spin–orbit coupling doesn't change the gap in r²SCAN on this structure, and so is taken not to change HSE06's."], "on_the_method": {"known_error": "In our tests on 19 crystals other than halides to which it gave over 6 eV, HSE06 missed the measured gap, mostly an edge of absorption, by 0.65 eV on average, and was usually too narrow."}}, "run_times": {"this_property": ["HSE06 single point with band energies (22 atoms, 24 k-points, bands at 1 k-point): 54 s on 16 vCPUs (AMD EPYC).", "r²SCAN+SOC single point with band energies (22 atoms, 36 k-points, with a search for the band edges): 4.8 min on 16 vCPUs (AMD EPYC).", "Together these used 90 vCPU-minutes.", "Of these, the runs added for a study of the band edges with spin–orbit coupling used 76 vCPU-minutes."]}}